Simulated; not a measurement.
{"formula": "ZrVCo", "space_group": "Imma", "property": "orbital make-up of the electronic states", "method": {"name": "r²SCAN, with Löwdin's projections of the states", "program": "our DFT code", "known_error": "In our tests on 61 crystals, our DFT code and VASP agreed within 0.05 eV on a centre and 1 point on a share nine times in ten, but another choice of orbitals often changes a share by 10 to 60% of itself, and typically moves a centre by 0.1 eV, or by 0.3 for an early metal's d and 0.7 for a metal's p."}, "notes": ["Our DFT code projects the states on free atoms' orbitals, made orthogonal by Löwdin's method, and our own script averages over energy, so counts and shares are approximate.", "A shell's centre is the mean energy of the middle 80% of its filled states, over all its element's atoms, and its marks are the means around their 10% and 90% points. Its count includes its share of the bonds, so a formally empty shell has one too.", "Energies are from the Fermi level, and states are counted down to −12 eV, or −17 for Zr 4d and V 3d. A shell may have gaps between its marks, so its centre is a mean and needn't be a level. Weight in a distant band can pull a mark far out, and the centre too.", "Densities of states are of both spins, and are converged to about 5%, except beside narrow peaks and in dips. Those at the Fermi level are averaged over about 0.1 eV, so beside a steep edge they take in its tail.", "The rest of the states lies in shells that aren't named, such as most elements' outer s, or in no orbital, as between the atoms. Most metals' empty p shells aren't projected on, so their neighbours' counts and shares take in part of that weight.", "The remaining notes are on the crystal's structure and ground state.", "r²SCAN puts the magnetic metals Cr, Fe and Co too low in energy beside many of their compounds, so one that has been made can seem unstable, most of all where that element is among its competing phases."], "caution": "The crystal's structure or ground state is in some doubt; see the notes after the results.", "values": {"filled_shells": {"Zr 4d": {"electrons_per_atom": 3.2, "centre_eV": -2.02, "lower_mark_eV": -3.9, "upper_mark_eV": -0.5}, "V 3d": {"electrons_per_atom": 4.0, "centre_eV": -1.67, "lower_mark_eV": -3.5, "upper_mark_eV": -0.4}, "Co 3d": {"electrons_per_atom": 7.8, "centre_eV": -2.09, "lower_mark_eV": -3.3, "upper_mark_eV": -0.9}}, "states_at_the_fermi_level_per_eV_per_atom": 0.85, "mean_states_per_eV_per_atom_in_ranges_from_the_fermi_level": {"−1.5 to 0 eV": 1.27, "−0.3 to 0 eV": 0.88, "0 to 0.3 eV": 0.9, "0 to 1.5 eV": 1.19}, "shares_at_the_fermi_level_percent": {"V 3d": 39, "Zr 4d": 26, "Co 3d": 25, "the rest": 10}, "states_at_the_fermi_level_per_eV_per_atom_of_its_element": {"Zr 4d": 0.66, "V 3d": 1.01, "Co 3d": 0.64}}, "structure": {"cell": {"a": 4.893, "b": 5.199, "c": 7.044}, "sites": [["Zr", "4e", 0, 0.25, 0.6256], ["V", "4c", 0.25, 0.25, 0.25], ["Co", "4a", 0, 0, 0]], "relaxed_in": "r²SCAN", "starting_structure": "a calculated one from the Alexandria database"}, "ground_state": {"method": "r²SCAN", "program": "our DFT code", "energy_above_hull_meV_per_atom": 53, "magnetic_order": "antiferromagnetic", "kind_of_order_is_decided_in_this_method": false}, "notes_on_the_results": {"notes": ["Within 1.5 eV of the Fermi level the density of states, per eV and atom and averaged over about 0.1 eV, is highest (2.10) at −1.45 eV. It stays above half of that from −2.53 to −0.83 eV, which reaches beyond those 1.5 eV. Within 1.5 eV of the Fermi level it is lowest (0.82) at −0.10 eV.", "The remaining notes are on the crystal's structure and ground state.", "The magnetic order is undecided, since the lowest states are too close to rank with confidence. DFT often gives a metal weak moments that the real one lacks, so this one's may not be real."]}, "run_times": {"this_property": ["Our DFT code, r²SCAN single point with density of states (6 atoms, 9×9×9 k-mesh, 16×16×16 k-mesh for the density of states, spin-polarised): 2.0 min on 16 vCPUs (Intel Xeon)."]}}